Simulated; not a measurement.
{"what": "Modifying a surface, as before an etch: N replaced by 2 O, on bare TiN(100)", "coverage": "1 exchange in the cell, which is 1.4 per nm², or 1/8 for each (1×1) cell of the unreconstructed face", "series": "The coverage changes, through 1, 2, 4, 6 and 8 in the cell.", "method": "Plane-wave PAW DFT in our DFT code, with a smooth cutoff centred on 570 eV, a shifted 4×4 mesh, a dipole correction, and Gaussian smearing of 0.2 eV, extrapolated to zero. Slabs and gases were relaxed in r²SCAN+rVV10. RPBE and rev-vdW-DF2 are single points on the r²SCAN+rVV10 structures and lattice, and of those only rev-vdW-DF2 has dispersion. The cell keeps the untreated lattice, so a modified layer can be strained. Energies have no zero-point, thermal or spin–orbit terms, and none is a barrier. Each slab's energy had a search for lower electronic states, spin-polarised ones included. Each gas is the lowest of a few shapes, in each functional's own lowest spin, which needn't be the measured ground state.", "starting_surface": "Ti₃₂N₃₂, over 71.4 Å². The slab was cut from the bulk crystal, with 4 atomic layers. The lowest 2 are held at the bulk's places.", "search": "Basin hopping with short anneals, on the learned potentials PET-MAD-XS and PET-MAD-S (1.6), which have no spin, tried 5,411 structures, with the added atoms on the surface, in its bonds and beneath it. The lowest structures on like materials were also tried here, first on a learned potential. The surface's own atoms could move, but none was added or lost beyond the exchange, which fixes only the net composition. A structure didn't count if a molecule had come off, if two like added atoms had bonded, if one lay among the held atoms, or if it stood over 6 Å above the starting top. DFT calculated 3 of them and relaxed 2, with PET-MAD-S choosing the optimiser's steps. DFT ranked them without spin, apart from the few that had a search for lower states. The lowest in this cell needn't be the real surface's form, nor one that it can reach.", "known_errors": "This surface's values haven't been checked against measurements. On elemental metals, r²SCAN+rVV10 overbound 14 measured adatoms by a mean 12% of their bonds (0.41 eV), and RPBE erred by 5%. Against nine measured enthalpies of reactions among main-group gases, the bare electronic energies were off by a mean 2% (0.16 eV) in r²SCAN+rVV10, 8% in RPBE, 5% in rev-vdW-DF2 and 2% in HSE06. Against four of tungsten's fluorides, which also lack spin–orbit coupling, r²SCAN+rVV10 overbound by a mean 7% (0.9 eV). Removal energies haven't been checked against measurements, and aren't etch rates. They can jump by several eV between coverages, with how well the hole heals. Of about 1,600 whose remaining atoms another calculation also reached, a fifth were over 10% lower with the rest in its lowest known form. RPBE's removal energies can be far below the others'. In one test each on Si, TiN and HfO₂, relaxing the slabs in RPBE at its own volume raised them by 1, 5 and 19% (up to 0.65 eV), which closed under a fifth of that difference. A second search, twice as hard and from another seed, ended over 0.05 eV a cell above or below the first in 3 of 78 plain overlayers, and in 33 of 76 rebuilt layers. Those 33 differed by a median 3% of the mean reaction energy (0.04 eV), and four by over 10%. On the same structures and one k-point, VASP differed from our DFT code by a mean 0.7% in both 173 reaction energies (0.01 eV) and 100 removal energies (0.03 eV). Lower structures can still have been missed. A rebuilt layer's shift of levels depends on the structure that its search ended in, which all the methods share. In 76 such layers a second search moved it by a mean 22% (0.24 eV) in r²SCAN+rVV10, and by up to 2 eV, with a change of sign. It moved 78 plain overlayers' shifts by a mean 4%, and seven of those by 0.05 to 0.5 eV. We relaxed six structures on this face again in r²SCAN+rVV10, on a slab with two more free layers. That raised their mean reaction energies by 1 to 5% (0.05 to 0.13 eV), and moved their changes of the work function by at most 4%.", "lowest_structure_in_r²SCAN+rVV10": "Back bonds broken in the cell, besides those of the atoms that were exchanged: 1. Added atoms that lie beneath a neighbour: 0.", "reaction_energies_eV (negative is downhill)": [{"reaction": "N(surface) + 2 H₂O(g) → 2 O(surface) + NH₃(g) + 1/2 H₂(g)", "mean_from_the_starting_surface": {"r²SCAN+rVV10": -1.57, "RPBE": -1.25, "rev-vdW-DF2": -1.35}, "methods_on_its_sign": "they agree"}, {"reaction": "N(surface) + O₂(g) → 2 O(surface) + 1/2 N₂(g)", "mean_from_the_starting_surface": {"r²SCAN+rVV10": -5.55, "RPBE": -5.16, "rev-vdW-DF2": -5.35}, "methods_on_its_sign": "they agree"}], "taking_off_an_atom": {"about": "The energy to take one atom of the surface into the gas, alone or with ligands from within 5 Å. PET-MAD-S ranked up to 12 unlike atoms that have enough within that reach, mostly with only their own and the nearest others, and DFT relaxed what the easiest of those left behind. That had no further search, so each value is an upper bound on its reaction's energy in this cell. A lone atom was taken from a modified site. Bonds and moves are net changes, since a like atom can drop into the hole. Only these products were tried.", "from_this_surface": [{"leaves_as": "TiO(g)", "its_unpaired_electrons_in_r²SCAN+rVV10": 2, "energy_eV": {"r²SCAN+rVV10": 6.84, "RPBE": 5.8, "rev-vdW-DF2": 6.8}, "methods_on_the_sign": "they agree", "bonds_cut": {"Ti–N": 3, "Ti–O": 1}, "its_ligands": "It had 1 of its 1 ligand already.", "atoms_tried": 6, "largest_move_of_the_rest_Å": 0.12}, {"leaves_as": "TiO₂(g)", "its_unpaired_electrons_in_r²SCAN+rVV10": 0, "energy_eV": {"r²SCAN+rVV10": 8.87, "RPBE": 6.81, "rev-vdW-DF2": 8.28}, "methods_on_the_sign": "they agree", "bonds_cut": {"Ti–N": 3, "Ti–O": 4}, "its_ligands": "It had 2 of its 2 ligands already.", "atoms_tried": 5, "largest_move_of_the_rest_Å": 0.12}, {"leaves_as": "NO(g)", "its_unpaired_electrons_in_r²SCAN+rVV10": 1, "energy_eV": {"r²SCAN+rVV10": 7.99, "RPBE": 6.63, "rev-vdW-DF2": 7.39}, "methods_on_the_sign": "they agree", "bonds_cut": {"Ti–N": 5, "Ti–O": 1}, "net_bonds_gained_by_the_rest": {"Ti–N": 1}, "its_ligands": "It had none of its 1 ligand, and took 1 from other atoms.", "atoms_tried": 4, "largest_move_of_the_rest_Å": 0.59}], "from_the_starting_surface": [{"leaves_as": "Ti(g)", "its_unpaired_electrons_in_r²SCAN+rVV10": 4, "energy_eV": {"r²SCAN+rVV10": 8.52, "RPBE": 8.07, "rev-vdW-DF2": 9.17}, "methods_on_the_sign": "they agree", "bonds_cut": {"Ti–N": 5}, "atoms_tried": 1, "largest_move_of_the_rest_Å": 0.13}]}, "the_modified_layer": {"about": "All in r²SCAN+rVV10, as means over each group. For the surface's own atoms, two numbers are the values before and after the modification. Bonds are judged by distance. A back bond joins two of the starting surface's atoms, other than H and terminal groups, and counts as broken once it's 25% longer or another atom has gone into it. ICOHP (more negative for a stronger covalent bond, and not a bond energy) and the bond order ICOBI come from our DFT code's own, still provisional projection, and compare only between bonds of the same elements. Bader's charges are left out where their basins are in doubt. Löwdin's depend on the projection, and show only trends.", "added_atoms": [{"atoms": "1 O, bonded to 5 Ti", "height_over_those_Å": 0.36, "Bader_charge_e": -1.41, "Löwdin_charge_e": -0.85, "O–Ti": {"length_Å": 2.195, "range_Å": [2.12, 2.22], "ICOHP_eV": -2.4, "ICOBI": 0.32}}, {"atoms": "1 O, bonded to 1 Ti", "height_over_those_Å": 1.63, "Bader_charge_e": -0.95, "Löwdin_charge_e": -0.55, "O–Ti": {"length_Å": 1.633, "ICOHP_eV": -10.84, "ICOBI": 2.04}}], "lowest_and_highest_added_atom_over_the_starting_top_Å": [-0.09, 2.07], "mean_distance_to_the_nearest_like_added_atom_Å": {"O": 2.97}, "the_surface's_atoms": [{"atoms": "4 Ti, bonded to 1 O of the added atoms", "rise_Å": -0.01, "Bader_charge_e": [1.83, 1.85], "change_of_Löwdin_charge_e": 0.04, "back_bonds_an_atom": {"before": 5.2, "kept": 4.2, "lost_in_the_exchange": 1.0}, "kept_back_bonds": {"to": "N", "length_Å": [2.093, 2.067], "ICOHP_eV": [-3.42, -3.67], "ICOBI": [0.538, 0.589]}}, {"atoms": "1 Ti, bonded to 2 O of the added atoms", "rise_Å": 0.6, "Bader_charge_e": [1.84, 2.03], "change_of_Löwdin_charge_e": 0.15, "back_bonds_an_atom": {"before": 5.0, "kept": 3.0, "broken": 1.0, "lost_in_the_exchange": 1.0}, "kept_back_bonds": {"to": "N", "length_Å": [2.117, 2.166], "ICOHP_eV": [-3.4, -2.91], "ICOBI": [0.551, 0.453]}}], "broken_back_bonds_in_the_cell": 1}, "levels_eV": {"work_function_before_and_after": {"r²SCAN+rVV10": [2.8, 4.08], "RPBE": [2.63, 3.9], "rev-vdW-DF2": [3.19, 4.38]}, "its_change": {"r²SCAN+rVV10": 1.28, "RPBE": 1.26, "rev-vdW-DF2": 1.2}}, "other_structures": {"others_that_r²SCAN+rVV10_relaxed_to_within_0.01_to_0.2_eV_a_cell": 0, "some_with_other_sites_or_bonds (which needn't be the next lowest)": [{"r²SCAN+rVV10_energy_above_this_one_eV_a_cell": 0.38, "added_atoms": "1 O bonded to 1 Ti; 1 O bonded to 5 Ti. Broken bonds of the surface's own: 0."}]}, "structure": {"about": "Relaxed in r²SCAN+rVV10, in Cartesian Å, and without its 32 deepest atoms.", "cell": [[8.449, 0.0, 0.0], [0.0, 8.449, 0.0], [0.0, 0.0, 26.0]], "added": ["O 8.38 4.22 10.45", "O 6.34 4.22 8.30"], "others": ["Ti 0.04 4.22 8.82", "N 6.34 0.00 8.40", "N 4.24 6.31 8.39", "N 4.24 2.14 8.39", "N 2.11 0.00 8.39", "N 2.14 4.22 8.37", "N 8.44 2.10 8.34", "N 8.44 6.35 8.34", "Ti 4.14 4.22 8.24", "Ti 6.35 2.01 8.23", "Ti 6.35 6.44 8.23", "Ti 4.20 0.00 8.23", "Ti 2.11 2.08 8.23", "Ti 2.11 6.37 8.23", "Ti 0.04 0.00 8.23", "N 4.22 4.22 6.26", "N 0.01 0.00 6.25", "N 6.34 2.11 6.24", "N 6.34 6.34 6.24", "N 2.11 6.34 6.24", "N 2.11 2.11 6.24", "N 4.22 0.00 6.23", "Ti 6.34 0.00 6.23", "N 8.44 4.22 6.23", "Ti 4.24 2.13 6.23", "Ti 4.24 6.32 6.23", "Ti 8.44 2.18 6.22", "Ti 8.44 6.27 6.22", "Ti 2.11 0.00 6.21", "Ti 2.06 4.22 6.20", "Ti 6.38 4.22 6.18"]}, "run_times": ["r²SCAN+rVV10 relaxation of the starting surface in our DFT code, with other functionals' single points (64 atoms): 906 s on 16 vCPUs (AMD EPYC).", "r²SCAN+rVV10 relaxations of a gas in our DFT code, with other functionals' single points, 9 runs (1 to 4 atoms): 29 to 1,124 s each on 8 vCPUs (AMD EPYC).", "relaxations with the treatment undone, on the learned potential PET-MAD-S (1.6): 124 s on 32 vCPUs (AMD EPYC).", "r²SCAN+rVV10 relaxations of the surfaces that products leave behind, in our DFT code, with other functionals' single points, 2 runs (63 atoms): 399 to 2,124 s each on 32 vCPUs (AMD EPYC).", "basin hopping on the learned potentials PET-MAD-XS and PET-MAD-S (1.6), 2 runs (65 atoms): 761 to 981 s each on 16 vCPUs (AMD EPYC).", "r²SCAN+rVV10 relaxations of a coverage's candidates in our DFT code, with other functionals' single points (65 atoms): 1,004 s on 32 vCPUs (AMD EPYC).", "relaxations with a learned potential, and not DFT, 2 runs (65 atoms): 1 s each on one shared H100.", "a look for atoms to remove, on the learned potential PET-MAD-S (1.6): 24 s on 32 vCPUs (AMD EPYC 9755)."]}